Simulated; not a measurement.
{"formula": "ZrTi3C2S2", "space_group": "P3m1", "property": "Bader charges", "method": {"name": "r²SCAN, with Bader's analysis of the density", "program": "our DFT code", "known_error": "In our tests on over 100 crystals, our DFT code's and VASP's mean charges of an element differed by 0.01 e in the median, and by about 0.3 e at most, in perchlorates, where our DFT code's match a calculation with all the electrons."}, "notes": ["Sites are numbered by element in the order of the structure's list, and are given only where an element's atoms differ by 0.05 e or more.", "A Bader charge is not an oxidation state: in a salt it's usually smaller, and in an alloy it also counts how the atoms share the space.", "Our own script averages the atoms' charges, and gives any maximum of the density on a bond between two like atoms of a non-metal or metalloid to those atoms.", "Electrons between the atoms, as in an electride, count as an atom's unless the density has a maximum there."], "values": {"mean_charges_e": {"Zr": 1.77, "Ti": 1.66, "C": -2.06, "S": -1.32}, "charges_of_unlike_sites_e": {"C1": -2.03, "C2": -2.09}, "mean_basin_volumes_Å3": {"Zr": 12.3, "Ti": 8.8, "C": 13.9, "S": 19.7}}, "structure": {"cell": {"a": 3.264, "c": 11.47}, "sites": [["Zr", "1a", 0, 0, 0], ["Ti", "1a", 0, 0, 0.3091], ["Ti", "1b", "1/3", "2/3", 0.4999], ["Ti", "1b", "1/3", "2/3", 0.7931], ["C", "1c", "2/3", "1/3", 0.4043], ["C", "1c", "2/3", "1/3", 0.8866], ["S", "1a", 0, 0, 0.6464], ["S", "1b", "1/3", "2/3", 0.1626]], "relaxed_in": "r²SCAN", "starting_structure": "a calculated one from the Open Quantum Materials Database"}, "ground_state": {"method": "r²SCAN", "program": "our DFT code", "energy_above_hull_meV_per_atom": 27, "magnetic_order": "none"}, "run_times": {"this_property": ["Our DFT code, r²SCAN single point with Bader charges (8 atoms, 972 k-points): 21 s on 4 vCPUs (AMD EPYC)."]}}